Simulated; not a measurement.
{"formula": "La2O2Te", "space_group": "I4/mmm", "property": "point defect", "of": {"defect": "La vacancy"}, "method": {"name": "r²SCAN supercell at one k-point, searched from several starting structures in PBEsol, corrected for its size, and set against HSE06's band edges", "program": "VASP 6.6.1, with our DFT code for the band edges and the permittivity, and pydefect 0.10.1 for the correction", "known_error": "This sort of defect wasn't checked systematically, but donors' levels deeper than 0.1 eV were 0.4 eV from measured ones on average, and anion vacancies' 0.6 eV; formation energies were 0.5 eV off for Schottky and Frenkel pairs, nearly all in halides, and a like calculation of neutral oxygen vacancies was 0.8 eV off."}, "notes": ["Charges from +1 to −3 were calculated, in a supercell of 60 atoms whose images lie 11.7 Å apart. There, at one mean-value k-point, away from Γ, VASP relaxed 19 defect structures with PBEsol, and then, with r²SCAN, the best at each charge that the defect held. A relaxation stops, often at its first step in the second functional, once it is predicted to gain under 4 meV more in the first or 8 meV in the second, and that gain is counted. One that runs out of steps may have up to 50 meV left. The size correction (after Kumagai and Oba) uses a static permittivity of 16 to 24 by axis.", "The remaining notes are on the crystal's structure and ground state.", "The gap in r²SCAN is typically 20 to 30% too narrow, by our tests.", "With spin–orbit coupling a gap in r²SCAN is usually too narrow, so it needn't be nearer the real one than the gap without."], "caution": "Some of these results are doubtful; see the notes after them.", "structure": {"cell": {"a": 4.131, "c": 13.159}, "sites": [["La", "4e", 0, 0, 0.3409], ["O", "4d", 0, 0.5, 0.25], ["Te", "2a", 0, 0, 0]], "relaxed_in": "r²SCAN", "starting_structure": "a measured one from the Crystallography Open Database"}, "values": {"host_band_gap_eV": 2.78, "stable_charges": [0, -1, -2, -3], "transition_levels": [{"charges": "0/-1", "above_valence_band_eV": 0.02, "below_conduction_band_eV": 2.76, "kind": "shallow acceptor"}, {"charges": "-1/-2", "above_valence_band_eV": 0.07, "below_conduction_band_eV": 2.71, "kind": "shallow acceptor"}, {"charges": "-2/-3", "above_valence_band_eV": 0.15, "below_conduction_band_eV": 2.63, "kind": "shallow acceptor"}], "formation_energy_with_fermi_level_at_valence_band_top_eV": {"0": 4.23, "-1": 4.25, "-2": 4.32, "-3": 4.47}, "formation_energy_with_fermi_level_in_mid_gap_eV": 0.3, "growth_for_these_energies": {"favours_the_defect": "most", "chemical_potentials_from_elements_at_0_K_eV": {"La": -6.15}, "in_equilibrium_with": ["elemental Te", "solid La₆TeO₁₂ (structure by analogy)"]}, "opposite_growth": {"chemical_potentials_from_elements_at_0_K_eV": {"La": 0.0}, "in_equilibrium_with": ["elemental La"], "adds_to_formation_energy_eV": 6.15}}, "ground_state": {"method": "r²SCAN", "program": "our DFT code", "energy_above_hull_meV_per_atom": 0, "magnetic_order": "none"}, "notes_on_the_results": {"notes": ["Aligned by the mean electrostatic potential, HSE06's valence-band top lies 0.24 eV below r²SCAN's, and its conduction-band bottom 0.06 eV above r²SCAN's, whose gap is 2.47 eV with the supercell's settings. These values leave out spin–orbit coupling, which narrows the ground state's gap by 0.19 eV. Unless it is said below, a deep level stays put while those edges move, so its depth changes by that edge's shift.", "The level (0/−1) is shallow: no deeper state of its hole was found by a search that began in PBEsol, and a hydrogen-like model with a calculated band mass of 0.54 free-electron masses binds it by roughly 0.017 eV. The level (−1/−2) is shallow: no deeper state of its hole was found by a search that began in PBEsol, and a hydrogen-like model with a calculated band mass of 0.54 free-electron masses binds it by roughly 0.066 eV. The level (−2/−3) is shallow: no deeper state of its hole was found by a search that began in PBEsol, and a hydrogen-like model with a calculated band mass of 0.54 free-electron masses binds it by roughly 0.15 eV.", "At a charge of −3, its 4 nearest O (at first 2.39 Å away) move about 0.25 Å outwards.", "At a charge of 0 at least one starting structure didn't settle, or rearranged the whole cell, and is left out. At a charge of −1 or above, the vacancy's holes can bond the anions around it in many ways. So further starting structures brought those anions together, or moved one towards the empty site. The most promising new structures, if any, were also relaxed in r²SCAN, and count where it finds them clearly lower. A still lower one isn't ruled out. Much of the conduction-band bottom lies on La, whose 4f levels r²SCAN misplaces, so the defect's levels are less sure than usual.", "With the Fermi level at the valence-band top, the formation energy is 9.12 eV at a charge of +1. By these runs that charge is never stable, and in a larger cell the defect may not keep it.", "O₂ is taken as no richer than at 1000 K and 1 bar, and all else is at 0 K. With the Fermi level less than 1.29 eV below the conduction-band bottom its energy is below zero, so it would form until it had pushed the Fermi level back.", "The size correction reaches 1.7 eV, so the energy at a charge of −3 is less sure. HSE06 often makes so wide a gap too narrow, by a few tenths of an eV or, in the widest, by over 2 eV, so levels may lie further from one edge or both than is given, and one just inside the true gap may be missed. The edges' error also passes into the formation energies of charged states, and of those with a shallow or localised carrier."]}, "run_times": {"this_property": ["Our DFT code, r²SCAN single point (5 atoms, 100 k-points): 5 s on 4 vCPUs (AMD EPYC).", "Our DFT code, HSE06 single point with band energies (5 atoms, 147 k-points, bands at 4 k-points): 54 s on 16 vCPUs (AMD EPYC).", "Our DFT code, r²SCAN single point with band energies (5 atoms, 147 k-points, bands at 4 k-points): 6 s on 4 vCPUs (AMD EPYC).", "Our DFT code, r²SCAN DFPT Γ-point phonons, permittivity and Born charges with their ground state (5 atoms, 147 k-points, further k-points of its own for the field's response): 46 s on 4 vCPUs (AMD EPYC).", "pydefect, finite-size charge corrections, 20 runs: 1 to 3 s each on 4 vCPUs, summing to 44 s.", "Its runs, timed or not, include those on the perfect crystal, and any on an element, but not those behind its hull of competing phases."]}}